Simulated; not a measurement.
{"formula": "Ba3TiMo2O9", "space_group": "C2", "property": "refractive index and optical absorption", "method": {"name": "r²SCAN+U by independent particles, moved to HSE06's gap, without excitons, local fields, phonons or spin–orbit coupling", "program": "dft", "known_error": "We have no test on magnets, and in our tests on 54 other crystals with direct gaps over 1.2 eV, it missed the refractive index measured below the gap by 3% on average."}, "notes": ["Those differ slightly, which adds to the error of any difference between the runs, and can by itself fail a check.", "In a magnet one shift for all transitions is crude, and those within an ion's own shell, which colour many such crystals, are missing.", "The onsets share the error of HSE06's gap. In our one test on a magnet of a 4d or 5d metal HSE06's gap was about 2 eV wider than the measured one, and in 44 magnetic insulators of 3d metals it missed by 0.7 eV on average.", "The remaining notes are on the crystal's structure and ground state.", "The gap in r²SCAN+U may be too narrow, but a U on Mo or W can also open a gap in a crystal that is really a metal.", "r²SCAN+U can choose the wrong magnetic order, or give one to a crystal that really has none.", "With a U, an order of the d orbitals can distort a crystal far more than it really does."], "caution": "Some of these results are doubtful; see the notes after them.", "structure": {"cell": {"a": 9.876, "b": 5.768, "c": 7.028, "beta": 90.88}, "sites": [["Ba", "2a", 0, 0, 0], ["Ba", "4c", 0.1673, 0.4999, 0.6651], ["Ti", "2b", 0, 0.9935, 0.5], ["Mo", "4c", 0.1663, 0.5, 0.1687], ["O", "2a", 0, 0.4981, 0], ["O", "4c", 0.0802, 0.7621, 0.34], ["O", "4c", 0.0821, 0.2521, 0.3349], ["O", "4c", 0.1664, 0.0037, 0.6644], ["O", "4c", 0.248, 0.7443, 0.0032]], "relaxed_in": "r²SCAN+U (U = 1.4 eV on Ti and 2.7 eV on Mo)", "starting_structure": "a guess, made by putting other elements into another crystal's structure, and relaxing or resizing it with learned potentials"}, "values": {"refractive_index_at_long_wavelengths": 2.61, "electronic_permittivity": 6.83, "refractive_index_at_589_nm": 1.84, "refractive_index_at_589_nm_by_polarisation": {"at 39° from a": 1.08, "along b": 2.19, "at 38° from c": 2.29}, "birefringence_at_long_wavelengths": 0.34, "birefringence_at_589_nm": 1.213, "abbe_number": null, "onset_of_direct_absorption_at_1_per_μm_eV": 1.7, "onset_above_band_gap_eV": 0.41, "onset_of_direct_absorption_at_10_per_μm_eV": 1.75, "direct_absorption_at_589_nm_per_μm": 30, "efficiency_of_an_ideal_solar_cell_0.5_μm_thick_by_direct_absorption_percent": 20.3}, "ground_state": {"method": "r²SCAN+U", "program": "dft", "energy_above_hull_meV_per_atom": 0, "magnetic_order": "antiferromagnetic"}, "notes_on_the_results": {"notes": ["Every transition is moved up by 0.20 eV, which makes the least direct gap 1.40 eV, as in HSE06. The band gap in HSE06 is 1.29 eV, and without phonons nothing is absorbed between the two.", "The transition across r²SCAN+U's least direct gap is forbidden or nearly so: its Kane energy 2|p|²/m is under 0.01 eV. No transition at that point up to 3.0 eV higher has a mean Kane energy of 1 eV.", "Direct absorption that is under 1 per μm, but can still matter in a thick piece, begins at the least direct gap of 1.40 eV.", "The polarisations' onsets lie close together: their spread, from where one reaches 1 per μm to where all do, is 0.07 eV.", "Up to 8 eV, the mean ε₂, smoothed, has 5 peaks, of which the lowest in energy and the most prominent are 8.8 at 1.9 eV, 5.1 at 2.7 eV, 5.1 at 5.7 eV and 5.1 at 7.7 eV.", "Light of 589 nm lies above the direct gap, so the index there is the real part of a complex one, which we haven't tested and which can change fast with the wavelength. The mean index rises by 0.1641 from 656 to 486 nm, for an Abbe number of 4.9, which doesn't count, since the crystal absorbs at or near those wavelengths.", "The mean indices, the absorption, its onsets and the efficiency are from n and k averaged over the three principal polarisations, whose permittivities are the eigenvalues of the complex tensor. The electronic permittivity is the mean of those eigenvalues in the static limit, and so needn't be the mean index squared. At 589 nm the three polarisations have indices of 1.13, 2.18 and 2.19, and coefficients 4πk/λ of 55, 17 and 17 per μm. The principal polarisations aren't all linear here, so their indices differ from those of linear ones, which give the birefringence. Where the polarisations differ much, a real film or powder can be far from their mean, depending on its grains' size and orientation. Strong transitions at lower photon energies push at least one polarisation's ε₁ near or below zero there. Local fields and those transitions' lifetimes would move and weaken that resonance, so the values at this wavelength are only rough.", "Sunlight (AM1.5G) offers 36.0 mA/cm² above the band gap of 1.29 eV, of which a film 500 nm thick on a mirror, with no reflection at its front, absorbs 22.4 by direct transitions. With only the radiative loss of a perfect absorber with that gap, a film's efficiency would be 20.3%.", "HSE06 can hold up moments and open a false gap in a compound of a 4d or 5d metal that is really a metal, as many ruthenates and molybdates are.", "The remaining notes are on the crystal's structure and ground state.", "The crystal's relaxation began in space group P-3m1 with 15 atoms in the primitive cell, and didn't keep that symmetry."]}, "run_times": {"this_property": ["HSE06 single point with band energies (30 atoms, 30 k-points, bands at 7 k-points, spin-polarised): 3.8 min on 16 vCPUs (AMD EPYC).", "PBEsol+U single point, 2 runs (30 atoms, 9 k-points, spin-polarised): 24 to 25 s each on 4 vCPUs (AMD EPYC).", "PBEsol+U search for the lowest filling of the orbitals (30 atoms, 9 k-points, spin-polarised, light settings): 2.9 min on 4 vCPUs (AMD EPYC).", "HSE06 single point with band energies (30 atoms, 30 k-points, bands at 7 k-points, spin-polarised): 12 min on 32 vCPUs (AMD EPYC).", "r²SCAN+U single point with independent-particle optics, 2 runs (30 atoms, 108 k-points, spin-polarised): 2.4 min (1 k-point for the optics, 99 empty bands) and 45 min (147 empty bands) on 16 vCPUs (AMD EPYC).", "Together these used 20 vCPU-hours."]}}